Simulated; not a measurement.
{"formula": "SrMnSeO6", "space_group": "P312", "property": "surface energy and band edges", "of": {"face": "(0 0 0 1)", "termination": "half a plane of Sr, with 3 O at 1.68 Å beneath it as cut"}, "method": {"name": "r²SCAN+U (U = 1.7 eV on Mn) on a slab, with HSE06 for the band edges that are marked so", "program": "dft", "known_error": "Magnets with a gap are untested, and on ten faces of other crystals ionisation energies were on average 0.8 eV too low in r²SCAN and 0.4 eV off in HSE06, and up to 1.7 and 1.1 too low. No slab in those tests had a U."}, "notes": ["The slab was started in the crystal's magnetic order, and no other was tried at the face.", "The band edges are the crystal's own, and leave out the face's states in the gap.", "The moments are sizes, for each element's outermost atoms, however deep those lie. Each is within a sphere whose radius is about 0.4 of its atom's shortest bond, so a change in that bond at the face changes the value by that alone.", "The cut leaves half of one plane on each side, and a face that ends in a whole plane can have very different values.", "The cut breaks 14.4 Sr–O (2.51 Å) bonds per nm², for the two new faces together.", "With a U, the d or f electrons at a face may have several states, and no other was sought.", "The slab is bare and stoichiometric. A learned potential (PET-OMat) chose its cut and starting positions, from which r²SCAN+U relaxed it, with its middle held. A reconstruction may have been missed.", "The remaining notes are on the crystal's structure and ground state.", "In our tests on oxides, the gap in r²SCAN with a U missed measured ones by 0.5 eV on average, and was about as often too wide as too narrow.", "r²SCAN+U can choose the wrong magnetic order, or give one to a crystal that really has none."], "structure": {"cell": {"a": 4.91, "c": 5.411}, "sites": [["Sr", "1a", 0, 0, 0], ["Mn", "1d", "1/3", "2/3", 0.5], ["Se", "1f", "2/3", "1/3", 0.5], ["O", "6l", 0.3873, 0.0145, 0.6902]], "relaxed_in": "r²SCAN+U (U = 1.7 eV on Mn)", "starting_structure": "a calculated one, made by putting other elements into a structure from the Materials Project or the Crystallography Open Database and relaxing it with the learned potential PET-OMat", "slab": {"atoms": 54, "thickness_A": 16.2, "surface_cell": {"a": 4.91, "b": 8.51, "gamma": 90.0}}}, "values": {"surface_energy_J_per_m2": 1.14, "ionisation_energy_eV": 3.88, "electron_affinity_eV": 0.97, "ionisation_energy_hse06_eV": 4.73, "electron_affinity_hse06_eV": 0.66, "gap_at_face_eV": 2.7, "filled_surface_states_above_valence_top_eV": 0.21, "tensile_surface_stress_averaged_over_directions_N_per_m": -1.0, "outer_atoms_move_out_from_slab_middle_A": {"Sr": -0.44}, "moment_within_spheres_of_topmost_atoms_μB": {"Mn": 2.55}, "their_moment_within_spheres_in_the_crystal_μB": {"Mn": 2.58}}, "ground_state": {"method": "r²SCAN+U", "program": "dft", "energy_above_hull_meV_per_atom": 81, "magnetic_order": "antiferromagnetic"}, "run_times": {"this_property": ["The learned potential PET-OMat, first guess at the structure, which DFT may not use (18 atoms): 16 s on 4 vCPUs (Intel Xeon).", "The learned potential PET-OMat, screening and relaxations of candidate slabs, 5 runs: from 58 s (at most 96 atoms, 1 face) to 6.9 min (at most 96 atoms, 11 faces) on 16 vCPUs (AMD EPYC), summing to 16 min.", "r²SCAN+U single point, 19 runs (spin-polarised): from 11 s (18 atoms, 75 k-points) to 27 min (108 atoms, 48 k-points, cell with vacuum) on 16 vCPUs, summing to 1.8 h.", "r²SCAN+U single point, 2 runs (18 atoms, 60 k-points, spin-polarised): 41 to 54 s each on 4 vCPUs (AMD EPYC).", "r²SCAN+U relaxation in a fixed cell, 7 runs (spin-polarised, cell with vacuum): from 43 s (36 atoms, 8 k-points, 5 steps) to 13 min (90 atoms, 32 k-points, 8 steps) on 16 vCPUs, summing to 26 min.", "r²SCAN+U single point with band energies, 3 runs (spin-polarised, cell with vacuum): from 2.2 min (54 atoms, 15 k-points, bands at 29 k-points) to 17 min (90 atoms, 66 k-points, bands at 22 k-points) on 16 vCPUs (AMD EPYC), summing to 25 min.", "r²SCAN+U single point with band energies (18 atoms, 45 k-points, bands at 1 k-point, spin-polarised): 35 s on 4 vCPUs (Intel Xeon).", "HSE06 single point with band energies (18 atoms, 45 k-points, bands at 3 k-points, spin-polarised): 72 s on 16 vCPUs (AMD EPYC).", "HSE06 single point, 3 runs (spin-polarised, cell with vacuum): from 1.7 min (36 atoms, 6 k-points) to 6.0 min (54 atoms, 10 k-points) on 16 vCPUs (AMD EPYC), summing to 11 min.", "Together these used 49 vCPU-hours.", "These runs were for 5 cuts of its faces together."]}}